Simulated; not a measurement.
{"formula": "InAlO2", "space_group": "R-3m", "property": "Seebeck coefficient against doping and temperature", "of": {"carriers": "holes"}, "method": {"name": "Boltzmann equation at a constant relaxation time, on HSE06's bands with spin–orbit coupling, as our own script fitted them to its levels and r²SCAN's", "program": "The DFT code and BoltzTraP2 26.3.1", "known_error": "In our tests on 16 doped crystals with gaps under 1 eV in r²SCAN, it missed 66 measured coefficients by 20 μV/K in the median, and nine in ten by under 70."}, "notes": ["BoltzTraP2 interpolated the bands from 528 k-points that symmetry leaves distinct, and misses further points near the edges by about 1 meV.", "The undoped values hang on the gap, and the coefficient above all on the assumption that electrons and holes have the same relaxation time. At 300 K they hold only for a perfect crystal, since a real one's defects can outnumber so few carriers.", "Each mass is that of one parabolic band with as many holes and the same conductivity or Seebeck coefficient. Those are of the holes alone, and count the undoped crystal's own among them.", "While one sign of carrier conducts, the coefficient depends on how the relaxation time changes with energy, and not on its length. The second set of values has scattering in proportion to the density of states, which in doped crystals missed measurements by more, nearly always falling short, and sometimes had the wrong sign.", "The highest power factor is sought among the dopings of 10¹⁷ to 10²¹ per cm³ that give the coefficient the carriers' own sign, and leave the Fermi level within 0.5 eV of the gap.", "Doping only moves the Fermi level in the static crystal's bands, which is crude at 10²¹ per cm³. Phonon drag and polarons are left out, and whether the crystal can be so doped or so heated isn't calculated."], "caution": "Some of these results are doubtful; see the notes after them.", "structure": {"cell": {"a": 2.897, "c": 19.326}, "sites": [["In", "3a", 0, 0, 0], ["Al", "3b", 0, 0, 0.5], ["O", "6c", 0, 0, 0.117]], "relaxed_in": "r²SCAN", "starting_structure": "a calculated one from the Alexandria database"}, "values": {"net_doping_per_cm3": [1e+18, 1e+19, 1e+20, 1e+21], "seebeck_coefficient_microvolt_per_K": {"300 K": [377, 180, 32, null], "600 K": [242, 235, 64, null], "900 K": [112, 187, 92, null]}, "seebeck_coefficient_with_scattering_by_density_of_states_microvolt_per_K": {"300 K": [368, 170, 16, null], "600 K": [339, 222, 40, null], "900 K": [244, 219, 63, null]}, "seebeck_coefficient_by_axis_microvolt_per_K": {"a": {"300 K": [377, 180, 32, null], "600 K": [248, 235, 64, null], "900 K": [118, 190, 92, null]}, "c": {"300 K": [334, 147, 32, null], "600 K": [-497, 73, 71, null], "900 K": [-443, -395, 85, null]}}, "conductivity_over_relaxation_time_1e18_per_ohm_m_s": {"300 K": [0.54, 5.3, 39, null], "600 K": [0.99, 4.8, 38, null], "900 K": [4.1, 6.1, 35, null]}, "conductivity_over_relaxation_time_by_axis_1e18_per_ohm_m_s": {"a": {"300 K": [0.81, 7.9, 59, null], "600 K": [1.5, 7.2, 56, null], "900 K": [6.1, 9.1, 53, null]}, "c": {"300 K": [0.0024, 0.02, 0.11, null], "600 K": [0.021, 0.018, 0.1, null], "900 K": [0.15, 0.088, 0.11, null]}}, "undoped_seebeck_coefficient_microvolt_per_K": {"300 K": 207, "600 K": 137, "900 K": 96}, "undoped_seebeck_coefficient_with_scattering_by_density_of_states_microvolt_per_K": {"300 K": 509, "600 K": 332, "900 K": 244}, "undoped_seebeck_coefficient_by_axis_microvolt_per_K": {"a": {"300 K": 217, "600 K": 146, "900 K": 103}, "c": {"300 K": -763, "600 K": -533, "900 K": -443}}, "undoped_conductivity_over_relaxation_time_1e18_per_ohm_m_s": {"300 K": 0.0092, "600 K": 0.78, "900 K": 4.0}, "undoped_conductivity_over_relaxation_time_by_axis_1e18_per_ohm_m_s": {"a": {"300 K": 0.014, "600 K": 1.1, "900 K": 5.9}, "c": {"300 K": 0.00028, "600 K": 0.03, "900 K": 0.16}}, "undoped_carriers_of_each_sign_per_cm3": {"300 K": 1.1e+16, "600 K": 1.1e+18, "900 K": 6.7e+18}, "fermi_level_below_the_valence_band_top_eV": {"300 K": [-0.06, 0.01, 0.19, null], "600 K": [-0.13, -0.03, 0.19, null], "900 K": [-0.12, -0.07, 0.17, null]}, "conductivity_mass_in_electron_masses": {"300 K": [0.052, 0.053, 0.072, null], "600 K": [0.058, 0.059, 0.075, null], "900 K": [0.065, 0.066, 0.081, null]}, "seebeck_mass_in_electron_masses": {"300 K": [0.4, 0.37, 0.23, null], "600 K": [0.32, 0.31, 0.23, null], "900 K": [0.28, 0.28, 0.24, null]}, "highest_power_factor_over_relaxation_time_1e10_W_per_m_K2_s": {"300 K": 17, "600 K": 31, "900 K": 39}, "doping_at_that_power_factor_per_cm3": {"300 K": 1e+19, "600 K": 2e+19, "900 K": 4e+19}, "seebeck_coefficient_at_that_power_factor_microvolt_per_K": {"300 K": 171, "600 K": 172, "900 K": 152}, "gap_of_these_bands_eV": 0.38}, "ground_state": {"method": "r²SCAN", "program": "dft", "energy_above_hull_meV_per_atom": 66, "magnetic_order": "none"}, "notes_on_the_results": {"notes": ["The bands are r²SCAN's, corrected by a fit to HSE06's own levels at 76 k-points. Near the edges the fit misses a point that is left out of it by about 1 meV, on average.", "The bands have a gap of 0.38 eV, against a gap of 0.27 eV in r²SCAN with spin–orbit coupling.", "Within 0.3 eV of their top, the valence bands have maxima at a point near k = (0.33, 0.33, 0.5) (2 valleys). Here k is in the reciprocal axes of the conventional cell. Valleys with a barrier of under 15 meV between them count as one.", "If the real crystal has a gap, even HSE06 may leave it too narrow or closed, since the structure was relaxed without one, which can move the bonds that set it.", "The undoped crystal's own electrons and holes change the coefficient by 10 μV/K or more up to 10¹⁸ per cm³ at 600 K and up to 10¹⁹ at 900 K, and the second set's often at heavier doping and lower temperature too. Those values hang on the gap, and on giving electrons and holes the same relaxation time.", "A null Seebeck coefficient at one doping is where the Fermi level would lie over 0.5 eV beyond the gap, which wasn't calculated.", "The values without an axis are for grains of all orientations side by side. It can conduct under 5% as well along c as it does at best, so the coefficient there is of little use, and a few carriers of the other sign can set it.", "The remaining notes are on the crystal's structure and ground state.", "The ground state's bands, in r²SCAN, touch or overlap only slightly, and that functional can close a real gap."]}, "run_times": {"this_property": ["r²SCAN+SOC single point with band energies, 4 runs (4 atoms, 400 k-points): from 7 s (bands at 28 k-points) to 13 s (bands at 111 k-points) on 4 vCPUs (AMD EPYC), summing to 35 s.", "r²SCAN+SOC single point with band energies, 2 runs (4 atoms, 400 k-points): 7 s (bands at 196 k-points) and 9 s (bands at 258 k-points) on 16 vCPUs (AMD EPYC).", "Gaussian-process model of a hybrid's correction to the bands, 3 runs: 1 to 2 s each on 4 vCPUs (AMD EPYC), summing to 5 s.", "HSE06+SOC single point with band energies, 2 runs (4 atoms, 196 k-points, light settings): 23 s (bands at 28 k-points) and 26 s (bands at 20 k-points) on 16 vCPUs (AMD EPYC).", "BoltzTraP2, band interpolation and Boltzmann transport (4 atoms, 2 bands, 528 irreducible k-points): 10 s on 4 vCPUs (AMD EPYC).", "BoltzTraP2, band interpolation and search for valleys (4 atoms, 2 bands, 528 irreducible k-points): 7 s on 4 vCPUs (AMD EPYC).", "Together these used 21 vCPU-minutes."]}}